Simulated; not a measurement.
{"formula": "Mg2ZnTe3", "space_group": "Cc", "property": "point defect", "of": {"defect": "Fe on Mg's site", "site": ["Mg", "4a", 0, 0.0841, 0]}, "method": {"name": "HSE06 supercell at one k-point, with the atoms held where r²SCAN+rVV10 left them after a search in PBEsol, and corrected for its size", "program": "VASP 6.6.1, with our DFT code for the band gap and the permittivities, and pydefect 0.10.1 for the correction", "known_error": "Twelve levels of V to Ni in five semiconductors, none an oxide or halide, lay 0.2 eV too near the valence band on average and up to 0.75."}, "notes": ["Where Fe has a partly filled d or f shell, its levels are less sure, since its structures and spins come from semilocal functionals, and a hybrid too can misplace such a shell.", "An electron that might trap itself beside it wasn't sought. Only the nearest neighbours are listed, so longer bonds may be left out.", "The remaining notes are on the crystal's structure and ground state.", "The gap in r²SCAN+rVV10 is typically 20 to 30% too narrow, by our tests.", "With spin–orbit coupling a gap in r²SCAN+rVV10 is usually too narrow, so it needn't be nearer the real one than the gap without."], "caution": "Some of these results are doubtful; see the notes after them.", "structure": {"cell": {"a": 7.737, "b": 13.444, "c": 7.714, "beta": 109.17}, "sites": [["Mg", "4a", 0, 0.0841, 0], ["Mg", "4a", 0.0006, 0.253, 0.5006], ["Zn", "4a", 0.0012, 0.4199, 0.0014], ["Te", "4a", 0.3633, 0.4159, 0.1189], ["Te", "4a", 0.3799, 0.2421, 0.6199], ["Te", "4a", 0.3824, 0.077, 0.1364]], "relaxed_in": "r²SCAN+rVV10", "starting_structure": "a calculated one from the Alexandria database"}, "values": {"host_band_gap_eV": 2.93, "stable_charges": [1, 0, -1], "transition_levels": [{"charges": "+1/0", "above_valence_band_eV": 0.13, "below_conduction_band_eV": 2.8}, {"charges": "0/-1", "above_valence_band_eV": 2.43, "below_conduction_band_eV": 0.5}]}, "ground_state": {"method": "r²SCAN+rVV10", "program": "our DFT code", "energy_above_hull_meV_per_atom": 14, "magnetic_order": "none"}, "notes_on_the_results": {"notes": ["Charges from +4 to −2 were calculated, in a supercell of 48 atoms whose images lie 11.8 Å apart. There, at one mean-value k-point, away from Γ, VASP relaxed 35 defect structures with PBEsol, and then, with r²SCAN+rVV10, the best at each charge that the defect held. A relaxation stops, often at its first step in the second functional, once it is predicted to gain under 4 meV more in the first or 8 meV in the second, and that gain is counted. One that runs out of steps may have up to 50 meV left. The size correction (after Kumagai and Oba) uses a static permittivity of 8.2. Of two sites it is on the one that is lowest at a charge of 0, by 0.01 eV in PBEsol. Its other charges were started only there, and on another site its levels may differ.", "VASP then ran HSE06 on four of the defect's structures and on the perfect cell, with the atoms held. Those are the states that were stable in r²SCAN or might become so, with any other spin that lay lowest in PBEsol but that neither of the two could hold, and the hybrid hasn't tested any other charge. The valence-band top is the perfect cell's highest level, moved by r²SCAN's step from its k-point to the true top, and the gap of 2.9 eV is HSE06's by our DFT code. These values leave out spin–orbit coupling, which narrows the ground state's gap by 0.25 eV.", "As the Fermi level rises through the gap, the defect's charge goes from +1 to 0, then −1. (+1/0) lies 0.13 eV above the valence-band top and 2.80 eV below the conduction-band bottom. (0/−1) lies 2.43 eV above the valence-band top and 0.50 eV below the conduction-band bottom.", "Counting from the valence-band top, the study from r²SCAN+rVV10's energies, in the same gap, has (+1/0) at 0.68 eV; (0/−1) at 2.16 eV.", "At a charge of 0, with four unpaired electrons and 97% of the atoms' spin on one Fe, it has 4 Te at 2.67 Å, where Mg had 4 Te at 2.78 Å. At a charge of −1, with three unpaired electrons and 98% of the atoms' spin on one Fe, it has 4 Te at 2.65 Å, where Mg had 4 Te at 2.78 Å. At a charge of +1, with five unpaired electrons and 87% of the atoms' spin on one Fe, it has 4 Te at 2.63 Å, where Mg had 4 Te at 2.78 Å.", "In HSE06 some of the charge is in a band at a charge of +2, so that state is left out.", "HSE06 often makes so wide a gap too narrow, by a few tenths of an eV or, in the widest, by over 2 eV, so levels may lie further from one edge or both than is given, and one just inside the true gap may be missed."]}, "run_times": {"this_property": ["Our DFT code, r²SCAN single point, 2 runs (12 atoms): 28 s (3×3×3 k-mesh) and 40 s (5×5×5 k-mesh) on 4 vCPUs.", "Our DFT code, r²SCAN single point with band energies, 3 runs (12 atoms): from 17 s (4×4×4 k-mesh, bands at 4 k-points) to 2.6 min (3×3×3 k-mesh, bands at 80 k-points) on 4 vCPUs, summing to 3.2 min.", "Our DFT code, HSE06 single point with band energies (12 atoms, 3×3×3 k-mesh, bands at 3 k-points): 75 s on 16 vCPUs (AMD EPYC).", "Our DFT code, r²SCAN DFPT Γ-point phonons, permittivity and Born charges with their ground state (12 atoms, 36 k-points, further k-points of its own for the field's response): 8.8 min on 4 vCPUs (Intel Xeon Platinum 8259CL).", "pydefect, finite-size charge corrections, 42 runs: 2 to 3 s each on 4 vCPUs, summing to 1.8 min.", "Its runs, timed or not, include those on the perfect crystal, and the semilocal search for the defect's structures."]}}